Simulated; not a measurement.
{"material": "amorphous As₂₇Sb₂₃Si₁₈Te₃₂", "family": "selector and phase-change alloys", "design": {"base": "Te", "second": "As", "second_percent": 27, "third": "Si", "third_percent": 18, "fourth": "Sb", "fourth_percent": 23}, "nominal_atomic_percent": {"As": 27.0, "Sb": 23.0, "Si": 18.0, "Te": 32.0}, "method": "One cell of this glass, which learned potentials quenched from the melt and DFT then relaxed. One cell's values scatter about the glass's. The melts were cooled under a load, which was chosen to bring six trial glasses near their measured densities. So fast a quench leaves more disorder than a real glass has, and the composition may really crystallise or unmix. VASP then calculated the cells in r²SCAN+rVV10 at one k-point, without spin. A cell counts as relaxed if no force is over 0.15 eV/Å. A learned potential proposes how the ions follow a strain or a field, and directions in which it slides are pinned. That can leave one cell's modulus a fifth too high. The moduli are Voigt's averages, an upper bound. Neighbours are counted within 0.4 Å of the sum of their covalent radii but not across four-membered rings, and their means are over the atoms. The mean bond length averages each kind of bond's median. The formation energy is from the elements' crystals and molecules, whose runs had their own cutoff and k-meshes, with no correction. The electrons' responses are plain r²SCAN's. The spectrum is of independent electrons on a finer mesh, with the empty bands raised by HSE06's shift. Tauc's line is fitted where α is 100,000 to 400,000 per cm. The index is at 1550 nm, from that spectrum alone. The index leaves out the defects' absorption, below the Tauc gap or under 0.25 eV in r²SCAN. A nearly gapless cell's index can be a fifth from the others'.", "check_against_measurements": {"summary": "Against measurements on chalcogenide films and glasses, this method's mean error, and its root-mean-square error in a change, were: density 3% low and 4% (32 cases, and 1 with no value); Young's modulus 14% low and 20% (32 cases); index 7% high and 11% (18 cases); dielectric constant κ 4% high and 24% (8 cases, and 2 with no value); Tauc gap 22% low and 29% (27 cases). Over amorphous materials of all sorts, they were 1% high and 2% for 50 bond lengths, and 1% high and 13% for 53 coordination numbers. Between like materials the Tauc gap did no better than predicting no change. There were too few cases to judge dielectric constant κ. No formation energy or thermal conductivity was compared.", "properties": {"density": {"bar": "met", "least_change_taken_as_resolved": "10%"}, "Young's modulus": {"bar": "missed, with an error in a change of 20%, against a bar of 13% and 44% for predicting no change", "least_change_taken_as_resolved": "22%"}, "refractive index": {"bar": "missed, with an error in a change of 11%, against a bar of 3.5% and 22% for predicting no change", "least_change_taken_as_resolved": "13%"}, "mean bond length": {"bar": "missed, with an error in a change of 2.7% among films, against a bar of 2% and 22% for predicting no change", "least_change_taken_as_resolved": "4%"}, "mean coordination number": {"bar": "missed, with an error in a change of 13% (15% among films), against a bar of 10% and 69% for predicting no change", "least_change_taken_as_resolved": "17%"}}, "failed": {"Tauc gap, between like materials": "an error in a change of 29%, against a bar of 9% and 24% for predicting no change"}}, "atoms_in_the_cell": {"As": 27, "Sb": 23, "Si": 18, "Te": 32}, "density_g_per_cm3": 4.941, "youngs_modulus_gpa": 21.321, "mean_coordination": 2.94, "mean_bond_length_angstrom": 2.626, "formation_energy_ev_per_atom": 0.049, "static_dielectric_constant": 21.185, "refractive_index": 3.985, "tauc_gap_ev": 0.829, "bulk_modulus_gpa": 16.236, "shear_modulus_gpa": 8.321, "electronic_dielectric_constant": 12.997, "hse06_gap_between_levels_at_gamma_ev": 0.824, "failures": [], "structure_from_the_learned_potential": {"cubic_cell_side_angstrom": 14.53, "positions_angstrom": {"As": [[7.499, 10.031, 6.841], [7.287, 7.739, 7.789], [2.121, 12.161, 10.559], [11.343, 10.844, 13.978], [4.494, 2.215, 4.12], [14.329, 12.132, 6.872], [4.789, 3.501, 0.572], [1.617, 11.193, 0.404], [3.916, 10.73, 9.598], [8.093, 0.25, 8.344], [11.879, 7.403, 10.544], [6.218, 13.273, 7.814], [5.518, 3.068, 7.182], [12.692, 1.558, 1.781], [12.509, 7.239, 12.909], [9.618, 8.34, 10.614], [4.676, 8.365, 4.734], [6.729, 0.498, 13.616], [2.454, 13.069, 7.082], [7.194, 6.277, 2.383], [9.937, 5.899, 10.301], [4.004, 4.64, 4.207], [8.932, 8.043, 13.019], [8.555, 9.248, 4.698], [0.112, 9.293, 0.999], [14.252, 5.064, 1.162], [9.548, 1.657, 11.287]], "Sb": [[2.879, 2.248, 1.997], [8.198, 5.049, 4.619], [7.034, 1.545, 10.418], [0.888, 1.097, 9.183], [6.338, 14.22, 1.6], [2.036, 8.883, 6.499], [3.221, 13.484, 4.466], [12.685, 9.949, 6.461], [8.938, 2.014, 13.87], [2.883, 4.406, 13.367], [6.794, 2.291, 2.761], [13.934, 2.173, 6.931], [6.227, 7.797, 14.349], [11.493, 0.198, 14.371], [0.663, 3.899, 9.919], [8.171, 12.782, 13.564], [0.198, 4.445, 3.725], [4.182, 13.772, 11.479], [10.708, 3.253, 2.424], [5.422, 9.155, 11.816], [13.772, 13.229, 4.524], [6.886, 4.189, 9.264], [13.637, 6.035, 6.807]], "Si": [[5.388, 7.037, 6.588], [5.667, 12.315, 9.902], [8.749, 7.26, 5.973], [7.627, 1.979, 6.806], [4.939, 5.387, 2.106], [5.816, 4.914, 5.71], [10.926, 8.509, 14.159], [5.315, 10.337, 5.918], [11.895, 5.267, 1.306], [9.405, 5.759, 12.608], [2.17, 10.887, 12.606], [6.714, 8.372, 3.444], [12.583, 13.229, 8.062], [3.465, 10.931, 7.314], [11.438, 5.203, 13.588], [14.27, 8.864, 13.232], [12.954, 10.991, 1.222], [13.863, 2.919, 0.202]], "Te": [[4.104, 0.207, 8.442], [4.597, 11.365, 13.389], [7.386, 4.411, 13.126], [3.528, 14.169, 1.183], [1.884, 8.397, 12.014], [11.647, 0.333, 6.411], [1.007, 1.06, 4.678], [14.226, 13.091, 0.552], [9.219, 3.759, 7.569], [13.076, 10.684, 11.988], [14.436, 8.537, 8.381], [12.574, 3.262, 12.543], [12.496, 3.904, 8.906], [10.919, 7.417, 7.205], [11.759, 11.009, 3.388], [1.507, 11.306, 3.934], [1.607, 4.331, 7.267], [13.195, 14.297, 10.282], [0.081, 7.196, 4.269], [8.352, 0.901, 4.677], [7.5, 10.799, 10.764], [3.618, 7.225, 1.001], [3.543, 7.195, 8.28], [6.651, 9.996, 1.515], [11.108, 7.59, 1.991], [11.01, 11.267, 8.337], [3.901, 3.663, 10.907], [9.834, 13.59, 11.426], [12.095, 3.961, 4.819], [5.854, 12.118, 4.283], [9.632, 13.434, 1.452], [1.317, 1.896, 13.553]]}}, "structure_relaxed_by_dft": {"cubic_cell_side_angstrom": 14.679, "positions_angstrom": {"As": [[7.502, 10.058, 7.007], [7.267, 7.761, 7.958], [1.994, 12.3, 10.475], [11.481, 10.9, 14.294], [4.515, 2.196, 4.174], [14.436, 12.215, 6.94], [4.912, 3.562, 0.626], [1.592, 11.421, 0.078], [3.839, 10.758, 9.706], [8.085, 0.207, 8.565], [11.879, 7.565, 10.514], [6.263, 13.308, 8.032], [5.564, 3.134, 7.359], [13.081, 1.678, 1.685], [12.588, 7.379, 12.905], [9.614, 8.506, 10.691], [4.723, 8.42, 4.806], [6.847, 0.48, 13.868], [2.413, 13.2, 7.206], [7.321, 6.271, 2.557], [9.931, 6.047, 10.347], [4.065, 4.625, 4.312], [9.067, 8.111, 13.153], [8.585, 9.261, 4.885], [0.298, 9.414, 0.816], [14.452, 5.225, 1.014], [9.555, 1.639, 11.484]], "Sb": [[2.98, 2.247, 1.952], [8.299, 5.054, 4.811], [7.009, 1.529, 10.606], [0.811, 1.105, 9.106], [6.445, 14.354, 1.71], [2.041, 9.073, 6.491], [3.211, 13.602, 4.6], [12.708, 10.074, 6.591], [8.984, 2.072, 14.061], [2.995, 4.683, 13.679], [6.82, 2.276, 2.862], [13.972, 2.23, 6.861], [6.475, 7.776, 14.544], [12.107, 0.055, 14.468], [0.659, 3.9, 9.97], [8.382, 12.963, 13.87], [0.259, 4.461, 3.551], [3.844, 14.15, 11.213], [10.96, 3.2, 2.25], [5.359, 8.973, 12.118], [13.872, 13.308, 4.57], [7.019, 4.176, 9.424], [13.886, 6.091, 6.778]], "Si": [[5.407, 7.084, 6.667], [5.522, 12.396, 10.127], [8.782, 7.274, 6.18], [7.631, 1.932, 6.961], [5.07, 5.384, 2.242], [5.868, 4.942, 5.834], [11.074, 8.541, 14.329], [5.351, 10.399, 6.029], [12.081, 5.278, 1.171], [9.585, 5.829, 12.7], [2.112, 11.015, 12.455], [6.78, 8.396, 3.554], [12.709, 13.342, 8.131], [3.499, 11.075, 7.398], [11.654, 5.276, 13.599], [14.338, 9.025, 13.226], [13.182, 10.971, 1.312], [14.147, 3.064, 0.042]], "Te": [[4.162, 0.228, 8.426], [4.317, 11.071, 13.727], [7.569, 4.44, 13.29], [3.65, 14.27, 1.28], [1.687, 8.57, 11.834], [11.739, 0.281, 6.478], [0.958, 0.953, 4.712], [14.333, 13.278, 0.962], [9.311, 3.643, 7.696], [13.024, 10.894, 12.165], [14.563, 8.526, 8.347], [12.779, 3.326, 12.55], [12.704, 4.131, 8.996], [11.005, 7.447, 7.335], [11.907, 10.877, 3.405], [1.476, 11.474, 3.866], [1.578, 4.408, 7.295], [13.311, 14.489, 10.324], [0.459, 7.15, 4.253], [8.411, 0.914, 4.804], [7.289, 10.923, 11.206], [3.777, 7.235, 1.047], [3.523, 7.377, 8.296], [6.776, 10.025, 1.59], [11.239, 7.542, 1.991], [11.089, 11.422, 8.475], [4.11, 4.758, 11.191], [9.941, 13.713, 11.634], [12.234, 4.18, 4.59], [5.892, 12.147, 4.341], [10.029, 13.852, 1.42], [1.485, 2.019, 13.633]]}}, "run_times": ["melt and quench on a learned NEP in LAMMPS, and an anneal on PET-MAD-S 1.6, 6 runs (100 atoms): 1,085 to 1,538 s each on 4 vCPUs (AMD EPYC).", "r²SCAN+rVV10 relaxation in VASP, 6 runs (100 atoms): 432 to 1,035 s each on 16 vCPUs (AMD EPYC, Intel Xeon).", "r²SCAN response to a field in VASP, 4 runs (100 atoms): 2,628 to 4,319 s each on 16 vCPUs (AMD EPYC).", "r²SCAN+rVV10 force constants in VASP, 4 runs (100 atoms): 424 to 1,214 s each on 16 vCPUs (AMD EPYC).", "r²SCAN+rVV10 elastic constants in VASP, 6 runs (100 atoms): 762 to 1,312 s each on 16 vCPUs (AMD EPYC).", "HSE06 levels in VASP, 4 runs (100 atoms): 180 to 271 s each on 16 vCPUs (AMD EPYC).", "r²SCAN optical spectrum in VASP, 4 runs (100 atoms): 366 to 849 s each on 16 vCPUs (AMD EPYC, Intel Xeon)."]}